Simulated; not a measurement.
{"formula": "NiPdGe", "space_group": "P4/nmm", "property": "phonon-limited electrical resistivity", "method": {"name": "Harmonic phonons and their coupling to the electrons by linear response in r²SCAN, without spin–orbit coupling, and then the Boltzmann equation, whose result our own script scales to the converged plasma energy", "program": "dft", "known_error": "In our tests it gave 0.35 to 1.6 times the measured resistivities of 37 compounds, and typically 0.85 times."}, "notes": ["The mesh of phonons stands for a supercell 12 Å wide. The electrons' smearing of 0.4 eV, with which the phonons were calculated, can hide a weak charge-density wave. For the sums over the Fermi surface, the phonons and their coupling were interpolated onto a much denser mesh.", "The resistivity that is given without an axis is the inverse of the conductivity's mean over directions, the mean free path is a mean too, and the plasma energy a root mean square.", "The mean free path isn't scaled to the converged plasma energy, and its convergence with the mesh for the Fermi surface wasn't checked. With an eighth of the points on the mesh for the Fermi surface, the resistivity comes out within 1%, and the wire's differs by under 1%. The full mesh's density of states is within 3% of the converged one. The phonons' own mesh wasn't refined. At q = (0, 0, 0.5), q = (0.5, 0, 0), q = (0.5, 0, 0.5) and q = (0.5, 0.5, 0) in the reciprocal axes of the cell that is given, where a distortion would double the primitive cell, the phonons are merely interpolated, so an instability there could be missed.", "In our tests on 20 superconductors, λ in r²SCAN was typically 1.5 times the value inferred from experiment."], "caution": "The crystal's structure or ground state is in some doubt; see the notes after the results.", "values": {"resistivity_300K_microohm_cm": 12, "resistivity_by_axis_300K_microohm_cm": {"a": 11, "c": 12}, "resistivity_rise_300K_percent_per_K": 0.35, "resistivity_77K_microohm_cm": 2.1, "resistivity_of_8nm_wire_along_best_of_three_axes_300K_microohm_cm": 48, "current_weighted_mean_free_path_300K_nm": 25, "drude_lifetime_300K_fs": 35, "electronic_thermal_conductivity_by_wiedemann_franz_300K_W_per_m_K": 63, "plasma_energy_eV": 3.4, "plasma_energy_by_axis_eV": {"a": 3.5, "c": 3.3}, "root_mean_square_fermi_speed_1e6_m_per_s": 0.62, "states_of_both_spins_at_fermi_level_per_eV_per_atom": 0.16, "electron_phonon_coupling_lambda": 0.12, "transport_electron_phonon_coupling": 0.13, "phonon_energy_below_which_half_of_the_transport_coupling_lies_meV": 12, "phonon_energy_below_which_half_of_the_resistivity_at_77K_lies_meV": 11}, "structure": {"origin_choice": 2, "cell": {"a": 3.609, "c": 6.214}, "sites": [["Ni", "2a", 0.75, 0.25, 0], ["Pd", "2c", 0.25, 0.25, 0.3604], ["Ge", "2c", 0.25, 0.25, 0.7561]], "relaxed_in": "r²SCAN", "starting_structure": "a calculated one from the Materials Project"}, "ground_state": {"method": "r²SCAN", "program": "dft", "energy_above_hull_meV_per_atom": 0, "magnetic_order": "none"}, "notes_on_the_results": {"notes": ["In μΩ cm, the resistivity is 1207 times the transport coupling, λ_tr, over the square of the plasma energy in eV, times 0.97 for how fully 300 K excites the phonons, and times 0.91 for the rest: the current favours the states that scatter least, and the bands change within kT of the Fermi level. The rise with temperature and the value at 77 K are by Ziman's formula, which at 77 K lay 10 to 80% above the full Boltzmann equation in our tests.", "The wire is a square one along a, the best of three directions at right angles, whose walls scatter every electron diffusely. Wires in other directions may differ: in our two tests on cubic metals, they gave up to 7% more in NiAl, and about twice as much in ReO₃.", "The remaining notes are on the crystal's structure and ground state.", "Learned potentials relaxed some other structures of this formula and put them higher, and DFT didn't calculate them, so one may still be lower."]}, "run_times": {"this_property": ["r²SCAN single point, 2 runs (6 atoms): 9 s (128 k-points) and 25 s (1,152 k-points) on 4 vCPUs (Intel Xeon).", "r²SCAN relaxation (6 atoms, 486 k-points, 3 steps): 10 s on 4 vCPUs (Intel Xeon Platinum 8488C).", "r²SCAN DFPT electron–phonon coupling with its ground state, Boltzmann resistivity and Eliashberg equations (6 atoms, 486 k-points, 18-point q-mesh, 9,216-point fine k- and q-mesh): 24 min on 60 vCPUs (Intel Xeon).", "Together these used 24 vCPU-hours."]}}